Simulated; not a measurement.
{"formula": "K3NbF8", "space_group": "P6_3mc", "property": "spin–orbit splittings at the band edges", "method": {"name": "r²SCAN with spin–orbit coupling", "program": "dft", "known_error": "In our tests on 11 semiconductors with no atom heavier than tellurium, r²SCAN's split-off energies were typically 5% under the measured ones (in Carrier and Wei, arXiv:cond-mat/0403409), while its gaps are usually too narrow, and its spin splittings have had only one test against measurement (Sakano et al., arXiv:1205.3005)."}, "notes": ["The bands, and so the gap, were made self-consistent with spin–orbit coupling, with no atom moved.", "Coordinates of k are in the reciprocal axes of the conventional cell.", "The remaining notes are on the crystal's structure and ground state.", "The gap of a halide in r²SCAN is typically 25 to 35% too narrow, by our tests."], "values": {"r²SCAN_gap_without_the_coupling_eV": 3.47, "r²SCAN_gap_with_the_coupling_eV": 3.45, "valence_top_at": "Γ", "conduction_bottom_at": "near k = (0, 0, 0.33)", "valence_spin_splitting_meV": 0, "valence_spin_splitting_coefficient_α_eV_Å": "under 0.05", "conduction_spin_splitting_meV": 0}, "structure": {"cell": {"a": 8.221, "c": 6.243}, "sites": [["K", "6c", 0.1543, 0.8457, 0], ["Nb", "2b", "1/3", "2/3", 0.4957], ["F", "2a", 0, 0, 0.2579], ["F", "2b", "1/3", "2/3", 0.8098], ["F", "6c", 0.2006, 0.7994, 0.5729], ["F", "6c", 0.438, 0.562, 0.2888]], "relaxed_in": "r²SCAN", "starting_structure": "a guess, made by putting other elements into another crystal's structure, and relaxing or resizing it with learned potentials"}, "ground_state": {"method": "r²SCAN", "program": "dft", "energy_above_hull_meV_per_atom": 0, "magnetic_order": "none"}, "notes_on_the_results": {"notes": ["Without the coupling, neither edge is a threefold level that lies clear of the other bands, so no split-off energy is given.", "Spins at the valence edge: the band's two branches lie within 1 meV of each other. Near Γ they have no splitting that is linear in k, or one with a coefficient under 0.05 eV Å.", "Spins at the conduction edge: the band's two branches lie within 1 meV of each other. The edge lies 0.168 Å⁻¹ from A, where time reversal makes them meet, and 6.0 meV lower than the band there. That is more than the splitting, so the edge has been moved by something else, and no linear coefficient describes it."]}, "run_times": {"this_property": ["r²SCAN+SOC single point with band energies (24 atoms, 36 k-points, with a search for the band edges over many further k-points): 96 s on 16 vCPUs (Intel Xeon)."]}}